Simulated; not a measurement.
{"material": "amorphous Ge₃₈As₂₃Te₃₉", "family": "infrared chalcogenide glasses", "design": {"base": "Ge", "second": "Te", "second_percent": 39, "third": "As", "third_percent": 23, "fourth": null, "fourth_percent": 0}, "nominal_atomic_percent": {"As": 23.0, "Ge": 38.0, "Te": 39.0}, "method": "A learned potential (a NEP) cooled 6 melts of about 100 atoms (starting temperature 1200 K) at 0.7 K/ps, under 0.3 GPa, and another, PET-MAD, annealed them. r²SCAN+rVV10 then relaxed each glass's atoms and volume at 0 K. The melts were cooled under a load, which was chosen to bring six trial glasses near their measured densities. So fast a quench leaves more disorder than a real glass has, and the composition may really crystallise or unmix. The cells were relaxed in r²SCAN+rVV10 at one k-point, without spin, first by VASP and then more tightly by our DFT code, which moved a cell's atoms by up to 0.25 Å. The density, the neighbours, the spectrum and HSE06's levels are our DFT code's, of the cells as it left them. The moduli, the formation energy and any dielectric constant are VASP's, of the cells as VASP had left them. A cell counts as relaxed if no force is over 0.15 eV/Å. A learned potential proposes how the ions follow a strain or a field, and directions in which it slides are pinned. That can leave one cell's modulus a fifth too high. The moduli are Voigt's averages, an upper bound. Neighbours are counted within 0.4 Å of the sum of their covalent radii but not across four-membered rings, and their means are over the atoms. The mean bond length averages each kind of bond's median. The formation energy is from the elements' crystals and molecules, whose runs had their own cutoff and k-meshes, with no correction. The electrons' responses are plain r²SCAN's. The spectrum is our DFT code's, of independent electrons on a 2×2×2 mesh, with the empty bands raised by HSE06's shift. Tauc's line is fitted where α is 100,000 to 400,000 per cm. The index is at 1550 nm, from that spectrum alone. The index leaves out the defects' absorption, below the Tauc gap or under 0.25 eV in r²SCAN. A nearly gapless cell's index can be a fifth from the others'. The gap between a cell's HSE06 levels is left out where its gap at Γ in r²SCAN+rVV10 is under 0.25 eV, as such a cell may have a lower state with spin. In plain r²SCAN the mean gap of the cells whose HSE06 gaps are given is 0.44 eV at Γ, but 0.19 eV on the spectrum's mesh, so a gap at Γ can overstate a cell's band gap.", "check_against_measurements": {"summary": "Against measurements on chalcogenide films and glasses, this method's mean error, and its root-mean-square error in a change, were: density 3% low and 4% (32 cases, and 1 with no value); Young's modulus 14% low and 20% (32 cases); index 7% high and 11% (18 cases); dielectric constant κ 4% high and 24% (8 cases, and 2 with no value); Tauc gap 22% low and 29% (27 cases). Over amorphous materials of all sorts, they were 1% high and 2% for 50 bond lengths, and 1% high and 13% for 53 coordination numbers. Between like materials the Tauc gap did no better than predicting no change. There were too few cases to judge dielectric constant κ. No formation energy or thermal conductivity was compared. The check didn't have our DFT code's relaxation, spectra and levels, so the errors with those are untested.", "properties": {"density": {"bar": "met", "least_change_taken_as_resolved": "10%"}, "Young's modulus": {"bar": "missed, with an error in a change of 20%, against a bar of 13% and 44% for predicting no change", "least_change_taken_as_resolved": "22%"}, "refractive index": {"bar": "missed, with an error in a change of 11%, against a bar of 3.5% and 22% for predicting no change", "least_change_taken_as_resolved": "13%"}, "mean bond length": {"bar": "missed, with an error in a change of 2.7% among films, against a bar of 2% and 22% for predicting no change", "least_change_taken_as_resolved": "4%"}, "mean coordination number": {"bar": "missed, with an error in a change of 13% (15% among films), against a bar of 10% and 69% for predicting no change", "least_change_taken_as_resolved": "17%"}}, "failed": {"Tauc gap, between like materials": "an error in a change of 29%, against a bar of 9% and 24% for predicting no change"}}, "density_g_per_cm3": {"mean": 5.347, "standard_error": 0.009, "cells": 6}, "youngs_modulus_gpa": null, "refractive_index": null, "static_dielectric_constant": null, "tauc_gap_ev": {"mean": 0.358, "standard_error": 0.093, "cells": 6}, "mean_coordination": {"mean": 3.047, "standard_error": 0.014, "cells": 6}, "mean_bond_length_angstrom": {"mean": 2.604, "standard_error": 0.006, "cells": 6}, "formation_energy_ev_per_atom": {"mean": 0.077, "standard_error": 0.004, "cells": 6}, "reuss_lower_bound_on_youngs_modulus_gpa": null, "neighbours": {"As": {"As": {"number": 1.159, "median_distance_angstrom": 2.486}, "Ge": {"number": 1.507, "median_distance_angstrom": 2.491}, "Te": {"number": 0.428, "median_distance_angstrom": 2.649}}, "Ge": {"As": {"number": 0.912, "median_distance_angstrom": 2.491}, "Ge": {"number": 0.763, "median_distance_angstrom": 2.526}, "Te": {"number": 2.088, "median_distance_angstrom": 2.68}}, "Te": {"As": {"number": 0.252, "median_distance_angstrom": 2.649}, "Ge": {"number": 2.034, "median_distance_angstrom": 2.68}, "Te": {"number": 0.034, "median_distance_angstrom": 2.966}}}, "spectrum": {"note": "Near and below the gap it includes the defect states that so fast a quench leaves. There one cell's transition can dominate, and so coarse a mesh can exaggerate it. Points that those lowest transitions dominate are left out.", "photon_energy_ev": [0.9, 1.4, 1.9, 2.4, 2.9, 3.4], "epsilon_2": [9.459, 11.364, 13.41, 14.612, 15.485, 15.799]}, "each_cells_hse06_gap_between_levels_at_gamma_ev": [0.817, 0.458, null, 0.9, 0.668, 0.371], "hse06_shift_of_the_spectrum_ev": 0.262, "each_cells_refractive_index": [4.548, null, 4.612, 4.665, 4.86, 4.713], "notes_on_the_results": {"why_null": "Values of refractive_index and each_cells_refractive_index that aren't known to be sound are left out. Values of youngs_modulus_gpa, reuss_lower_bound_on_youngs_modulus_gpa and static_dielectric_constant that aren't known to be sound are left out.", "remarks": ["Cell 2 gave no response to a field. As VASP had left it, its gap in r²SCAN is under 0.25 eV on the spectrum's finer mesh, which is too narrow for a finite field, and its response is left out.", "Cell 3 gave no response to a field. As VASP had left it, its gap in r²SCAN is under 0.25 eV, which is too narrow for a finite field.", "HSE06's highest filled and lowest empty levels at Γ may be a defect's.", "HSE06's shift is how much further apart it puts the six levels on each side of the gap, on average, than r²SCAN does.", "Tauc's line is fitted to the cells' mean r²SCAN spectrum of independent electrons, raised by HSE06's shift, where α is 100,000 to 400,000 cm⁻¹.", "The cells that have a spectrum have a mean density of 5.347 g/cm³."]}, "run_times": ["melt and quench on a learned NEP in LAMMPS, and an anneal on PET-MAD-S 1.6, 6 runs (97 to 103 atoms): 730 to 1,059 s each on 4 vCPUs (AMD EPYC, Intel Xeon).", "r²SCAN+rVV10 relaxation in our DFT code, 6 runs (97 to 103 atoms): 61 to 128 s each on 8 vCPUs (AMD EPYC).", "r²SCAN optical spectrum and HSE06 levels in our DFT code, 6 runs (97 to 103 atoms): 97 to 257 s each on 16 vCPUs (AMD EPYC)."]}